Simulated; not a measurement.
{"material": "amorphous Hf₈₃La₁₇ oxynitride with 31% N", "family": "amorphous high-κ oxides", "design": {"base": "Hf", "second": "La", "second_percent": 17, "third": null, "third_percent": 0, "fourth": null, "fourth_percent": 0, "nitrogen": 31}, "nominal_atomic_percent": {"Hf": 31.23, "La": 6.4, "N": 19.34, "O": 43.04}, "method": "One cell of this glass, which learned potentials quenched from the melt and DFT then relaxed. One cell's values scatter about the glass's. Springs kept the hot anions from pairing. So fast a quench leaves more disorder than a real glass has, and the composition may really crystallise or unmix. VASP then calculated the cells in r²SCAN+rVV10 at one k-point, without spin. A cell counts as relaxed if no force is over 0.15 eV/Å. A learned potential proposes how the ions follow a strain or a field, and directions in which it slides are pinned. That can leave one cell's modulus a fifth too high. The moduli are Voigt's averages, an upper bound. Neighbours are counted within 1.32 times the cation's usual distance to its three nearest anions, and their means are over the cations. The mean bond length averages each kind of bond's median. The formation energy is from the elements' crystals and molecules, whose runs had their own cutoff and k-meshes, with no correction. The electrons' responses are plain r²SCAN's. The spectrum is of independent electrons on a finer mesh, with the empty bands raised by HSE06's shift. Tauc's line is fitted where α is 30,000 to 200,000 per cm, and no gap is given where it ends well below the cells' lowest transitions. The index is at 633 nm, from ε∞ in a finite field, with that spectrum's dispersion.", "check_against_measurements": {"summary": "Against measurements on dense films and bulk glasses of oxides and oxynitrides, this method's mean error, and its root-mean-square error in a change, were: density 1% low and 5% (45 cases); Young's modulus 18% low and 21% (29 cases); index 1% high and 3% (34 cases); dielectric constant κ 3% low and 37% (76 cases); Tauc gap 13% low and 23% (31 cases, and 1 with no value). Over amorphous materials of all sorts, they were 1% high and 2% for 50 bond lengths, and 1% high and 13% for 53 coordination numbers. No formation energy or thermal conductivity was compared.", "properties": {"density": {"bar": "met", "least_change_taken_as_resolved": "12%"}, "Young's modulus": {"bar": "missed, with an error in a change of 21% (23% among films), against a bar of 11% and 64% for predicting no change", "least_change_taken_as_resolved": "26%"}, "refractive index": {"bar": "missed, with an error in a change of 4.1% among films, against a bar of 3.5% and 19% for predicting no change", "least_change_taken_as_resolved": "7%"}, "dielectric constant κ": {"bar": "missed, with an error in a change of 37% (45% among films), against a bar of 15% and 90% for predicting no change", "least_change_taken_as_resolved": "57%"}, "Tauc gap": {"bar": "missed, with an error in a change of 23%, against a bar of 9% and 39% for predicting no change", "least_change_taken_as_resolved": "26%"}, "mean bond length": {"bar": "missed, with an error in a change of 2.7% among films, against a bar of 2% and 22% for predicting no change", "least_change_taken_as_resolved": "4%"}, "mean coordination number": {"bar": "missed, with an error in a change of 13% (15% among films), against a bar of 10% and 69% for predicting no change", "least_change_taken_as_resolved": "17%"}}}, "atoms_in_the_cell": {"Hf": 32, "La": 6, "N": 20, "O": 43}, "density_g_per_cm3": 9.166, "youngs_modulus_gpa": 123.359, "mean_coordination": 5.921, "mean_bond_length_angstrom": 2.181, "formation_energy_ev_per_atom": -3.056, "static_dielectric_constant": 22.972, "refractive_index": 2.313, "tauc_gap_ev": 3.346, "bulk_modulus_gpa": 75.065, "shear_modulus_gpa": 50.305, "electronic_dielectric_constant": 5.077, "hse06_gap_between_levels_at_gamma_ev": 3.449, "failures": [], "structure_from_the_learned_potential": {"cubic_cell_side_angstrom": 11.114, "positions_angstrom": {"Hf": [[9.366, 4.581, 7.155], [5.653, 5.723, 5.99], [3.54, 3.705, 8.72], [1.152, 7.747, 2.948], [8.36, 7.325, 8.201], [8.499, 8.666, 2.666], [9.108, 3.661, 1.353], [3.091, 7.815, 6.039], [7.984, 0.793, 9.033], [5.051, 4.138, 0.799], [3.651, 1.533, 2.135], [3.569, 5.273, 3.322], [8.292, 3.01, 4.317], [10.458, 2.472, 9.588], [6.504, 2.667, 6.771], [11.006, 7.578, 6.257], [8.41, 6.3, 4.765], [4.983, 8.132, 3.079], [5.61, 9.32, 7.615], [8.289, 9.674, 5.73], [10.436, 1.46, 6.655], [10.687, 9.605, 8.85], [5.0, 6.811, 9.467], [7.212, 3.861, 9.814], [6.933, 8.829, 11.041], [1.356, 6.567, 8.843], [4.926, 0.849, 10.337], [0.286, 4.406, 4.18], [3.619, 3.003, 5.645], [9.984, 7.002, 0.244], [7.102, 5.936, 2.011], [5.303, 0.275, 4.841]], "La": [[7.276, 0.522, 1.83], [2.709, 0.424, 7.94], [0.023, 0.185, 1.045], [2.801, 8.975, 0.14], [1.39, 4.348, 0.732], [1.866, 10.722, 4.27]], "N": [[6.849, 1.741, 4.984], [4.279, 6.846, 4.697], [7.029, 7.321, 3.552], [3.363, 3.606, 1.907], [4.926, 4.094, 7.097], [7.413, 7.04, 6.422], [5.075, 5.843, 2.022], [10.148, 0.601, 8.72], [9.589, 8.822, 7.202], [6.639, 8.1, 9.059], [8.166, 5.236, 8.721], [7.176, 4.299, 0.69], [10.349, 5.706, 5.446], [8.462, 4.772, 3.116], [1.347, 8.313, 4.883], [5.07, 4.774, 9.954], [8.695, 2.433, 10.537], [8.003, 7.331, 0.832], [7.578, 4.404, 5.798], [3.466, 1.956, 9.617]], "O": [[5.074, 8.002, 11.112], [9.327, 0.226, 5.741], [6.339, 2.076, 8.956], [3.477, 1.399, 4.364], [4.845, 4.265, 4.518], [4.767, 1.333, 6.581], [8.828, 2.052, 2.543], [0.952, 10.221, 10.285], [4.122, 9.736, 3.928], [10.162, 2.933, 5.175], [10.156, 5.007, 0.155], [9.437, 8.194, 4.613], [3.122, 7.407, 9.435], [8.439, 2.434, 7.567], [0.57, 2.287, 11.052], [3.785, 0.017, 0.674], [1.968, 4.748, 9.47], [0.829, 7.142, 10.788], [2.48, 2.766, 7.238], [6.96, 10.924, 10.536], [4.619, 10.389, 9.037], [7.342, 10.557, 7.735], [3.089, 7.692, 2.235], [2.154, 4.029, 4.707], [3.678, 9.643, 6.687], [6.203, 9.739, 5.698], [1.889, 6.442, 6.872], [10.835, 3.338, 7.82], [9.016, 10.014, 1.198], [10.494, 6.322, 8.046], [7.991, 10.244, 3.757], [1.016, 8.569, 7.96], [9.469, 8.385, 9.89], [1.731, 1.008, 2.409], [1.005, 0.533, 6.285], [1.444, 5.704, 2.931], [5.342, 0.765, 2.918], [10.959, 3.649, 2.4], [1.149, 9.559, 2.125], [6.348, 9.294, 1.864], [10.36, 7.517, 2.149], [4.774, 7.197, 7.359], [5.438, 2.116, 0.748]]}}, "structure_relaxed_by_dft": {"cubic_cell_side_angstrom": 11.083, "positions_angstrom": {"Hf": [[9.278, 4.615, 7.102], [5.658, 5.64, 5.962], [3.509, 3.714, 8.714], [1.162, 7.744, 2.865], [8.396, 7.329, 8.168], [8.512, 8.583, 2.641], [9.071, 3.59, 1.384], [3.214, 7.948, 5.855], [8.003, 0.881, 9.087], [4.993, 4.092, 0.785], [3.596, 1.475, 2.174], [3.568, 5.141, 3.377], [8.331, 2.823, 4.347], [10.378, 2.777, 9.634], [6.466, 2.564, 6.743], [11.002, 7.618, 6.178], [8.426, 6.227, 4.699], [4.96, 8.017, 3.009], [5.628, 9.418, 7.651], [8.32, 9.858, 5.684], [10.459, 1.551, 6.748], [10.632, 9.665, 8.789], [5.03, 6.84, 9.385], [7.155, 3.877, 9.781], [7.021, 8.829, 11.014], [1.372, 6.602, 8.733], [4.93, 0.86, 10.372], [0.313, 4.413, 4.188], [3.592, 2.923, 5.685], [9.946, 6.876, 0.157], [7.061, 5.859, 1.995], [5.169, 0.139, 4.913]], "La": [[7.182, 0.486, 1.927], [2.614, 0.377, 8.073], [11.076, 0.226, 0.947], [2.831, 8.966, 0.059], [1.404, 4.422, 0.744], [1.669, 10.735, 4.269]], "N": [[6.77, 1.602, 4.924], [4.31, 6.732, 4.636], [7.03, 7.262, 3.529], [3.321, 3.55, 1.92], [4.919, 4.052, 7.1], [7.519, 6.739, 6.458], [5.009, 5.797, 2.004], [10.137, 0.747, 8.765], [9.53, 8.89, 7.145], [6.69, 8.161, 8.993], [8.249, 5.227, 8.804], [7.108, 4.228, 0.708], [10.359, 5.728, 5.404], [8.381, 4.645, 3.133], [1.345, 8.35, 4.792], [5.045, 4.808, 9.921], [8.615, 2.426, 10.548], [7.999, 7.235, 0.794], [7.539, 4.265, 5.75], [3.478, 2.014, 9.686]], "O": [[5.125, 7.983, 11.032], [9.315, 0.477, 5.619], [6.305, 2.094, 8.966], [3.394, 1.32, 4.395], [4.849, 4.127, 4.537], [4.736, 1.292, 6.614], [8.894, 1.942, 2.53], [1.027, 10.278, 10.138], [3.994, 9.441, 4.134], [10.215, 2.977, 5.195], [10.138, 4.838, 0.015], [9.416, 8.178, 4.6], [3.146, 7.393, 9.345], [8.404, 2.477, 7.563], [0.526, 2.36, 11.041], [3.711, 0.015, 0.675], [1.91, 4.765, 9.397], [0.845, 7.077, 10.748], [2.438, 2.712, 7.278], [6.936, 10.932, 10.529], [4.548, 10.349, 9.129], [7.297, 10.711, 7.665], [3.069, 7.776, 2.115], [2.157, 3.969, 4.737], [3.746, 9.763, 6.686], [6.262, 9.632, 5.688], [1.939, 6.606, 6.773], [10.793, 3.422, 7.772], [8.875, 9.922, 1.095], [10.48, 6.377, 7.97], [8.082, 10.215, 3.693], [0.985, 8.633, 7.917], [9.491, 8.386, 9.863], [1.648, 1.028, 2.394], [0.969, 0.468, 6.364], [1.522, 5.704, 2.958], [5.175, 0.454, 2.958], [10.914, 3.744, 2.383], [1.004, 9.565, 2.088], [6.344, 9.204, 1.868], [10.332, 7.391, 2.078], [4.837, 7.266, 7.257], [5.4, 2.049, 0.898]]}}, "run_times": ["melt and quench on the learned potential PET-MAD-S 1.6 (with VASP's single points, to correct its pressure), 6 runs (101 atoms): 7,270 to 12,261 s each on 4 vCPUs (AMD EPYC).", "r²SCAN+rVV10 relaxation in VASP, 6 runs (101 atoms): 963 to 2,124 s each on 16 vCPUs (AMD EPYC).", "r²SCAN response to a field in VASP, 4 runs (101 atoms): 2,807 to 7,170 s each on 16 vCPUs (AMD EPYC).", "r²SCAN+rVV10 force constants in VASP, 4 runs (101 atoms): 1,090 to 1,402 s each on 16 vCPUs (AMD EPYC).", "r²SCAN+rVV10 elastic constants in VASP, 6 runs (101 atoms): 1,760 to 4,126 s each on 16 vCPUs (AMD EPYC, Intel Xeon).", "HSE06 levels in VASP, 4 runs (101 atoms): 339 to 623 s each on 16 vCPUs (AMD EPYC, Intel Xeon).", "r²SCAN optical spectrum in VASP, 4 runs (101 atoms): 1,277 to 1,384 s each on 16 vCPUs (AMD EPYC)."]}